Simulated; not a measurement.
{"formula": "Zr6ZnGa", "space_group": "Pm-3", "property": "plasma frequency and Fermi velocity", "method": {"name": "r²SCAN", "program": "The DFT code and BoltzTraP2 26.3.1", "known_error": "In our tests on 28 metals, its plasma frequencies missed the measured ones by 13% in the median and were mostly too high, most of all in the magnets Fe and FeSn, at 1.7 and 2.6 times the measured."}, "notes": ["BoltzTraP2 interpolated the bands from 1325 irreducible k-points. The sums over the Fermi surface are at 300 K, without spin–orbit coupling. The plasma frequency is Drude's, unscreened. All electrons are taken to have one mean free path λ, which isn't calculated. Correlations that make electrons heavier are left out."], "values": {"plasma_frequency_eV": 2.95, "rms_fermi_velocity_1e5_m_per_s": 4.27, "resistivity_times_mean_free_path_1e-16_ohm_m2": 26.1}, "structure": {"cell": {"a": 5.493}, "sites": [["Zr", "6f", 0.2494, 0, 0.5], ["Zn", "1a", 0, 0, 0], ["Ga", "1b", 0.5, 0.5, 0.5]], "relaxed_in": "r²SCAN", "starting_structure": "a calculated one from the Alexandria database"}, "ground_state": {"method": "r²SCAN", "program": "dft", "energy_above_hull_meV_per_atom": 46, "magnetic_order": "none"}, "notes_on_the_results": {"notes": ["On their own k-mesh, these sums have 0.38 states per eV and atom at the Fermi level."]}, "run_times": {"this_property": ["r²SCAN single point with band energies, 2 runs (8 atoms, 250 k-points): 11 s (bands at 35 k-points) and 17 s (bands at 88 k-points) on 4 vCPUs (AMD EPYC).", "r²SCAN single point with band energies, 7 runs (8 atoms, 250 k-points): from 9 s (bands at 195 k-points) to 26 s (bands at 1,325 k-points) on 16 vCPUs (AMD EPYC), summing to 92 s.", "BoltzTraP2, band interpolation and Boltzmann transport, 5 runs (8 atoms): from 3 s (9 bands, 35 irreducible k-points) to 17 s (9 bands, 1,325 irreducible k-points) on 4 vCPUs (AMD EPYC), summing to 33 s.", "Together these used 29 vCPU-minutes."]}}